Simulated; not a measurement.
{"subject": "Diffusion of F along the Σ5 (210)[001] symmetric tilt boundary of Ag (fcc)", "series": ["Solutes and the host's own atoms diffusing along the Σ5 (210)[001] symmetric tilt boundary of Ag (fcc), in which the moving element changes", "Diffusion of F along grain boundaries of Ag (fcc), in which the boundary changes", "Diffusion of F along the Σ5 (210)[001] symmetric tilt boundary of metals, in which the host changes"], "method": "Plane-wave PAW r²SCAN, at a cutoff of 570 eV, with no spin–orbit coupling, zero-point energy, tunnelling or entropy. The periodic cell has 116 sites and one defect, 8.2 Å from its images. Its size is fixed, as are the atoms at its second boundary, 13.6 Å away. The perfect crystal's cell has 108 sites, and meshes that are about as dense. A learned potential proposed the defect's forms and the hops between them, some of several atoms at once, within about 4.5 Å of the boundary. An optimiser of ours then relaxed on r²SCAN's forces the forms that might be lowest, and the forms and saddles of the lowest routes, aiming at 0.03 eV/Å, on 5 k-points and with a Gaussian smearing of 0.25 eV. Those runs had no spin. For some lesser hop it found only a path that stays under the route's top, and no saddle. Hops in which atoms pass from site to site in a ring round the cell were left out. Each relaxed hop was traced from end to end, in steps that move no atom by more than about 1 Å, so a short one may have no points but its ends and its top. No frequencies were calculated. Each energy is a single point on 27 k-points, with a search for lower electronic states, extrapolated from a smearing of 0.15 eV. There the program solves a few k-points and interpolates to the rest, and the search's trials take a coarser mesh. The other methods are such single points on r²SCAN's deciding structures, on 27 k-points, scaled to their own volume of Ag: PBEsol (510 eV, lengths × 0.9869) and RPBE (510 eV, lengths × 1.0255). Lengths, charges and moments are r²SCAN's. A route is a chain of hops that carries F on without end, at least partly along the named direction, and its migration barrier is its highest point over that defect's lowest form. A guest and its vacancy or extra atom travel together, within about half the cell's width, so routes on which they part are left out. Each activation energy counts from the lowest state in its own cell, so where the boundary binds the mover it can have a higher one than the crystal and still carry more. An activation energy adds the cost of forming that defect from the lowest state of F in the same cell, with the host's atoms taken from or given to the perfect crystal.", "known_errors": "In random cases without a gap, a second search, twice as hard and on another potential, changed the easiest direction's value by 0.03 eV on average (2% of the mean value), and by over 0.1 eV in 4 of 32, and the other direction's by 0.02 eV on average (1% of the mean value), and by over 0.1 eV in 3 of 32. In tests, mostly of metals' grain boundaries, a new search in a cell of about twice the area changed the easiest direction's value by 0.15 eV on average (8% of the mean value), and by over 0.1 eV in 7 of 12, and the other direction's by 0.13 eV on average (6% of the mean value), and by over 0.1 eV in 3 of 11. One ordered boundary or interface at 0 K isn't a real one, which is more disordered and has many routes.", "lab_check": "This sort missed its lab check, of activation energies in metals. Differences between guests in one metal were off by 0.41 eV, or 148% of their measured size. Differences between metals' self-diffusion were off by 0.50 eV, or 54% of their measured size. Most guests' measurements are of the triple product, which includes segregation, and were compared with the route's top over the guest in the perfect crystal. The median of three of our higher-energy boundaries stood for a polycrystal. Each was taken in its easiest direction, though a real polycrystal needs the harder ones too.", "clean_boundary": {"method": "r²SCAN", "crystal": "fcc", "sigma": 5, "disorientation_deg": 36.87, "energy_J_m2": 0.581, "excess_volume_A": 0.32, "work_of_separation_J_m2": 1.65, "roomiest_hole_radius_A": 2.2, "roomiest_hole_radius_in_the_bulk_A": 2.05, "repeat_in_coincidence_cells": 4, "found_by": "A search of 2,314 trials on interatomic potentials, ranked by the learned PET-MAD, varied the grains' slide, the boundary's number of atoms and its repeat, at the crystal's composition. r²SCAN relaxed the lowest candidates, and this is the lowest of those that ended soundly, or the simplest that ties with it. Another form lies within 3% of its energy."}, "doubts": ["Some of these results are doubtful; see the notes after them."], "in_the_perfect_crystal": [{"defect": "F on a site", "searched": {"PET-MAD": {"starts": 5, "forms": 1}, "r²SCAN": {"forms": 1}}, "forms": [{"form": "A", "F": {"neighbours_A": {"Ag": [2.53, 2.56, 2.72, 2.73, 2.75, 2.88, 2.96, 3.08, 3.1, 3.11, 3.25, 3.28]}, "next_atom_beyond_those_A": 3.72, "Voronoi_volume_A3": 16.9, "from_the_nearest_Ag_site_A": 0.44, "Bader_charge_e": -0.76}, "over_the_lowest_form_eV": {"r²SCAN": 0.0}}], "lowest_form_over_the_lowest_state_of_F_here_eV": {"r²SCAN": 0.0, "PBEsol": 0.0, "RPBE": 0.0}}, {"defect": "F in place of Ag, with one Ag vacancy", "searched": {"PET-MAD": {"starts": 22, "forms": 8, "paths": 63}, "r²SCAN": {"forms": 1, "paths": 1, "further_tops_looked_at": 1}}, "forms": [{"form": "A", "F": {"neighbours_A": {"Ag": [2.44, 2.44, 2.46, 2.46]}, "next_atom_beyond_those_A": 3.22, "Voronoi_volume_A3": 20.1, "from_the_nearest_Ag_site_A": 1.45, "Bader_charge_e": -0.76}, "emptiest_Ag_site_before_it_was_emptied": {"neighbours_A": {"Ag": [2.9, 2.9, 2.9, 2.9, 2.9, 2.9, 2.9, 2.9, 2.9, 2.9, 2.9, 2.9]}, "next_atom_beyond_those_A": 4.11, "Voronoi_volume_A3": 17.3}, "nearest_atom_to_that_site_now_A": 1.46, "F_to_that_A": 1.46, "over_the_lowest_form_eV": {"r²SCAN": 0.0}}], "lowest_form_over_the_lowest_state_of_F_here_eV": {"r²SCAN": 0.54, "PBEsol": 0.67, "RPBE": 0.36}, "main_hops": [{"hop": 1, "between_forms": ["A", "A"], "atoms_that_move_A": [["Ag", 2.8], ["F", 1.42]], "F_at_the_top": {"neighbours_A": {"Ag": [2.36, 2.58, 2.6, 2.75, 2.78, 2.84, 2.86, 2.9, 3.08]}, "next_atom_beyond_those_A": 3.22, "Voronoi_volume_A3": 16.1, "Bader_charge_e": -0.76}, "top_over_its_two_ends_eV": {"r²SCAN": [0.61, 0.61]}, "top_over_the_lowest_form_eV": {"r²SCAN": 0.61}}], "lowest_route_in_any_direction": {"hops_in_a_repeat": 2, "repeat_A": 2.9, "highest_hop": 1, "migration_barrier_eV": {"r²SCAN": 0.61, "PBEsol": 0.71, "RPBE": 0.57}}}, {"defect": "F as an interstitial", "searched": {"PET-MAD": {"starts": 23, "forms": 2, "paths": 8}, "r²SCAN": {"forms": 2, "paths": 1}}, "forms": [{"form": "A", "F": {"neighbours_A": {"Ag": [2.32, 2.32, 2.32, 2.33, 2.33, 2.33]}, "next_atom_beyond_those_A": 3.55, "Voronoi_volume_A3": 12.4, "Bader_charge_e": -0.77}, "over_the_lowest_form_eV": {"r²SCAN": 0.0}}, {"form": "B", "F": {"neighbours_A": {"Ag": [2.19, 2.19, 2.19, 2.19]}, "next_atom_beyond_those_A": 3.41, "Voronoi_volume_A3": 14.5, "Bader_charge_e": -0.75}, "over_the_lowest_form_eV": {"r²SCAN": 0.19}}], "lowest_form_over_the_lowest_state_of_F_here_eV": {"r²SCAN": 0.44, "PBEsol": 0.65, "RPBE": 0.46}, "main_hops": [{"hop": 1, "between_forms": ["A", "B"], "atoms_that_move_A": [["F", 1.78]], "F_at_the_top": {"neighbours_A": {"Ag": [2.16, 2.17, 2.17]}, "next_atom_beyond_those_A": 2.52, "Voronoi_volume_A3": 13.6, "Bader_charge_e": -0.75}, "top_over_its_two_ends_eV": {"r²SCAN": [0.3, 0.11]}, "top_over_the_lowest_form_eV": {"r²SCAN": 0.3}}], "lowest_route_in_any_direction": {"hops_in_a_repeat": 2, "repeat_A": 2.9, "highest_hop": 1, "migration_barrier_eV": {"r²SCAN": 0.3, "PBEsol": 0.31, "RPBE": 0.22}}}], "at_the_boundary": [{"defect": "F on a site", "searched": {"PET-MAD": {"starts": 35, "forms": 19}, "r²SCAN": {"forms": 5}}, "forms": [{"form": "A", "F": {"height_A": 0.1, "neighbours_A": {"Ag": [2.41, 2.48, 2.52, 2.71, 2.78, 2.83, 2.85, 3.04]}, "next_atom_beyond_those_A": 3.23, "Voronoi_volume_A3": 16.7, "from_the_nearest_Ag_site_A": 0.57, "Bader_charge_e": -0.76}, "over_the_lowest_form_eV": {"r²SCAN": 0.0}}, {"form": "B", "F": {"height_A": 0.01, "neighbours_A": {"Ag": [2.44, 2.49, 2.53, 2.66, 2.68, 2.71]}, "next_atom_beyond_those_A": 3.0, "Voronoi_volume_A3": 16.6, "from_the_nearest_Ag_site_A": 0.78, "Bader_charge_e": -0.76}, "over_the_lowest_form_eV": {"r²SCAN": 0.0}}, {"form": "C", "F": {"height_A": 2.41, "neighbours_A": {"Ag": [2.5, 2.5, 2.52, 2.64, 2.65, 2.79, 2.98, 2.99, 3.09, 3.09]}, "next_atom_beyond_those_A": 3.42, "Voronoi_volume_A3": 15.8, "from_the_nearest_Ag_site_A": 0.23, "Bader_charge_e": -0.76}, "host_atoms_well_off_their_sites": 2, "over_the_lowest_form_eV": {"r²SCAN": 0.09}}], "lowest_form_over_the_lowest_state_of_F_here_eV": {"r²SCAN": 0.02, "PBEsol": 0.04, "RPBE": 0.02}}, {"defect": "F in place of Ag, with one Ag vacancy", "searched": {"PET-MAD": {"starts": 292, "forms": 293, "paths": 773}, "r²SCAN": {"forms": 21, "paths": 17, "further_tops_looked_at": 80}}, "forms": [{"form": "A", "F": {"height_A": 0.85, "neighbours_A": {"Ag": [2.4, 2.5, 2.51, 2.51, 2.63, 2.66, 2.67]}, "next_atom_beyond_those_A": 3.13, "Voronoi_volume_A3": 14.8, "from_the_nearest_Ag_site_A": 0.74, "Bader_charge_e": -0.76}, "emptiest_Ag_site_before_it_was_emptied": {"height_A": 0.56, "neighbours_A": {"Ag": [2.69, 2.73, 2.78, 2.78, 2.79, 2.79, 2.82, 2.86, 2.93, 2.93]}, "next_atom_beyond_those_A": 3.7, "Voronoi_volume_A3": 16.9}, "nearest_atom_to_that_site_now_A": 1.95, "F_to_that_A": 4.74, "host_atoms_well_off_their_sites": 1, "over_the_lowest_form_eV": {"r²SCAN": 0.0}}, {"form": "B", "F": {"height_A": 0.85, "neighbours_A": {"Ag": [2.38, 2.49, 2.49, 2.53, 2.7, 2.71, 2.71]}, "next_atom_beyond_those_A": 3.15, "Voronoi_volume_A3": 15.0, "from_the_nearest_Ag_site_A": 0.5, "Bader_charge_e": -0.76}, "emptiest_Ag_site_before_it_was_emptied": {"height_A": 0.44, "neighbours_A": {"Ag": [2.7, 2.72, 2.78, 2.81, 2.85, 2.85, 2.85, 2.94, 3.01, 3.22, 3.32]}, "next_atom_beyond_those_A": 3.94, "Voronoi_volume_A3": 18.0}, "nearest_atom_to_that_site_now_A": 1.72, "F_to_that_A": 4.97, "host_atoms_well_off_their_sites": 4, "over_the_lowest_form_eV": {"r²SCAN": 0.03}}, {"form": "C", "F": {"height_A": 0.02, "neighbours_A": {"Ag": [2.41, 2.42, 2.49, 2.6, 2.74, 3.01]}, "next_atom_beyond_those_A": 3.17, "Voronoi_volume_A3": 17.1, "from_the_nearest_Ag_site_A": 0.5, "Bader_charge_e": -0.76}, "emptiest_Ag_site_before_it_was_emptied": {"height_A": 0.44, "neighbours_A": {"Ag": [2.7, 2.72, 2.78, 2.81, 2.85, 2.85, 2.85, 2.94, 3.01, 3.22, 3.32]}, "next_atom_beyond_those_A": 3.94, "Voronoi_volume_A3": 18.0}, "nearest_atom_to_that_site_now_A": 1.87, "F_to_that_A": 5.31, "host_atoms_well_off_their_sites": 1, "over_the_lowest_form_eV": {"r²SCAN": 0.22}}, {"form": "D", "F": {"height_A": 0.31, "neighbours_A": {"Ag": [2.41, 2.43, 2.59, 2.7, 2.74, 2.77, 2.96, 3.1]}, "next_atom_beyond_those_A": 3.6, "Voronoi_volume_A3": 17.4, "from_the_nearest_Ag_site_A": 1.61, "Bader_charge_e": -0.76}, "emptiest_Ag_site_before_it_was_emptied": {"height_A": 0.44, "neighbours_A": {"Ag": [2.7, 2.72, 2.78, 2.81, 2.85, 2.85, 2.85, 2.94, 3.01, 3.22, 3.32]}, "next_atom_beyond_those_A": 3.94, "Voronoi_volume_A3": 18.0}, "nearest_atom_to_that_site_now_A": 1.82, "F_to_that_A": 1.82, "over_the_lowest_form_eV": {"r²SCAN": 0.24}}, {"form": "E", "F": {"height_A": 0.01, "neighbours_A": {"Ag": [2.45, 2.48, 2.56, 2.56, 2.74, 2.79, 2.85, 3.03]}, "next_atom_beyond_those_A": 3.35, "Voronoi_volume_A3": 16.4, "from_the_nearest_Ag_site_A": 0.64, "Bader_charge_e": -0.76}, "emptiest_Ag_site_before_it_was_emptied": {"height_A": 2.23, "neighbours_A": {"Ag": [2.79, 2.82, 2.83, 2.85, 2.85, 2.87, 2.89, 2.9, 2.92, 2.94, 3.02]}, "next_atom_beyond_those_A": 3.93, "Voronoi_volume_A3": 17.6}, "nearest_atom_to_that_site_now_A": 2.14, "F_to_that_A": 4.49, "host_atoms_well_off_their_sites": 1, "over_the_lowest_form_eV": {"r²SCAN": 0.46}}, {"form": "F", "F": {"height_A": 1.21, "neighbours_A": {"Ag": [2.39, 2.42, 2.45, 2.51, 2.58, 2.66]}, "next_atom_beyond_those_A": 3.25, "Voronoi_volume_A3": 16.6, "from_the_nearest_Ag_site_A": 1.51, "Bader_charge_e": -0.76}, "emptiest_Ag_site_before_it_was_emptied": {"height_A": 0.43, "neighbours_A": {"Ag": [2.7, 2.72, 2.78, 2.81, 2.84, 2.85, 2.86, 2.93, 3.01, 3.25, 3.34]}, "next_atom_beyond_those_A": 3.92, "Voronoi_volume_A3": 18.0}, "nearest_atom_to_that_site_now_A": 2.27, "F_to_that_A": 2.77, "host_atoms_well_off_their_sites": 1, "over_the_lowest_form_eV": {"r²SCAN": 0.51}}], "lowest_form_over_the_lowest_state_of_F_here_eV": {"r²SCAN": 0.0, "PBEsol": 0.0, "RPBE": 0.0}, "main_hops": [{"hop": 1, "between_forms": ["one that isn't listed", "one that isn't listed"], "atoms_that_move_A": [["F", 2.26], ["Ag", 2.16], ["Ag", 1.82]], "F_at_the_top": {"height_A": 0.86, "neighbours_A": {"Ag": [2.28, 2.38, 2.44, 2.46, 2.6, 2.77]}, "next_atom_beyond_those_A": 3.27, "Voronoi_volume_A3": 16.1, "Bader_charge_e": -0.76}, "top_over_the_lowest_form_eV": {"r²SCAN": 0.58}}, {"hop": 2, "between_forms": ["one that isn't listed", "D"], "atoms_that_move_A": [["Ag", 2.63], ["Ag", 2.36], ["F", 1.18]], "F_at_the_top": {"height_A": 0.33, "neighbours_A": {"Ag": [2.4, 2.43, 2.45, 2.55]}, "next_atom_beyond_those_A": 2.83, "Voronoi_volume_A3": 16.6, "Bader_charge_e": -0.76}, "top_over_the_lowest_form_eV": {"r²SCAN": 0.6}}, {"hop": 3, "between_forms": ["one that isn't listed", "one that isn't listed"], "atoms_that_move_A": [["F", 4.5], ["Ag", 1.75]], "F_at_the_top": {"height_A": 0.15, "neighbours_A": {"Ag": [2.31, 2.33, 2.33, 2.34, 2.59]}, "next_atom_beyond_those_A": 3.26, "Voronoi_volume_A3": 15.9, "Bader_charge_e": -0.76}, "top_over_the_lowest_form_eV": {"r²SCAN": 0.6}}, {"hop": 4, "between_forms": ["one that isn't listed", "F"], "atoms_that_move_A": [["Ag", 1.94]], "Ag_at_the_top": {"height_A": 0.01, "neighbours_A": {"Ag": [2.68, 2.69, 2.7, 2.71, 2.73, 2.82, 3.04]}, "next_atom_beyond_those_A": 3.38, "Voronoi_volume_A3": 19.4, "Bader_charge_e": -0.01}, "top_over_the_lowest_form_eV": {"r²SCAN": 0.61}}, {"hop": 5, "between_forms": ["one that isn't listed", "one that isn't listed"], "atoms_that_move_A": [["F", 2.43], ["Ag", 2.05]], "F_at_the_top": {"height_A": 0.03, "neighbours_A": {"Ag": [2.25, 2.26, 2.42]}, "next_atom_beyond_those_A": 2.82, "Voronoi_volume_A3": 16.5, "Bader_charge_e": -0.76}, "top": "A saddle that converged only to 0.07 eV/Å.", "top_over_the_lowest_form_eV": {"r²SCAN": 0.61}}, {"hop": 6, "between_forms": ["E", "F"], "atoms_that_move_A": [["F", 3.07]], "F_at_the_top": {"height_A": 0.92, "neighbours_A": {"Ag": [2.28, 2.29, 2.39, 2.69, 2.72]}, "next_atom_beyond_those_A": 3.14, "Voronoi_volume_A3": 17.5, "Bader_charge_e": -0.76}, "top_over_its_two_ends_eV": {"r²SCAN": [0.18, 0.13]}, "top_over_the_lowest_form_eV": {"r²SCAN": 0.64}}, {"hop": 7, "between_forms": ["C", "D"], "atoms_that_move_A": [["Ag", 2.36], ["Ag", 2.23], ["Ag", 1.53], ["F", 1.25], ["Ag", 0.82]], "F_at_the_top": {"height_A": 0.03, "neighbours_A": {"Ag": [2.4, 2.46, 2.62, 2.65, 2.68, 2.82, 2.91]}, "next_atom_beyond_those_A": 3.3, "Voronoi_volume_A3": 17.0, "Bader_charge_e": -0.76}, "top_over_its_two_ends_eV": {"r²SCAN": [0.43, 0.41]}, "top_over_the_lowest_form_eV": {"r²SCAN": 0.65}}], "lowest_route_along_[001]": {"highest_hop": 6, "migration_barrier_eV": {"r²SCAN": 0.64, "PBEsol": 0.78, "RPBE": 0.48}}, "lowest_route_along_[1-20]": {"highest_hop": 7, "migration_barrier_eV": {"r²SCAN": 0.65, "PBEsol": 0.74, "RPBE": 0.51}}}, {"defect": "F as an interstitial", "searched": {"PET-MAD": {"starts": 139, "forms": 55, "paths": 787}, "r²SCAN": {"forms": 28, "paths": 7, "further_tops_looked_at": 89}}, "forms": [{"form": "A", "F": {"height_A": 0.96, "neighbours_A": {"Ag": [2.37, 2.4, 2.51, 2.51, 2.53, 2.6, 2.71]}, "next_atom_beyond_those_A": 3.2, "Voronoi_volume_A3": 14.3, "Bader_charge_e": -0.76}, "over_the_lowest_form_eV": {"r²SCAN": 0.0}}, {"form": "B", "F": {"height_A": 0.87, "neighbours_A": {"Ag": [2.39, 2.42, 2.44, 2.47, 2.51, 2.66, 2.87]}, "next_atom_beyond_those_A": 3.18, "Voronoi_volume_A3": 14.6, "Bader_charge_e": -0.76}, "host_atoms_well_off_their_sites": 2, "over_the_lowest_form_eV": {"r²SCAN": 0.02}}, {"form": "C", "F": {"height_A": 0.87, "neighbours_A": {"Ag": [2.39, 2.43, 2.43, 2.47, 2.53, 2.67, 2.82]}, "next_atom_beyond_those_A": 3.23, "Voronoi_volume_A3": 14.6, "Bader_charge_e": -0.76}, "host_atoms_well_off_their_sites": 1, "over_the_lowest_form_eV": {"r²SCAN": 0.03}}, {"form": "D", "F": {"height_A": 0.86, "neighbours_A": {"Ag": [2.39, 2.41, 2.45, 2.47, 2.54, 2.64, 2.89]}, "next_atom_beyond_those_A": 3.19, "Voronoi_volume_A3": 14.6, "Bader_charge_e": -0.76}, "host_atoms_well_off_their_sites": 2, "over_the_lowest_form_eV": {"r²SCAN": 0.03}}, {"form": "E", "F": {"height_A": 0.91, "neighbours_A": {"Ag": [2.39, 2.42, 2.42, 2.52, 2.52, 2.56]}, "next_atom_beyond_those_A": 2.85, "Voronoi_volume_A3": 14.5, "Bader_charge_e": -0.76}, "over_the_lowest_form_eV": {"r²SCAN": 0.04}}, {"form": "F", "F": {"height_A": 0.99, "neighbours_A": {"Ag": [2.4, 2.4, 2.46, 2.5, 2.6, 2.61, 2.88, 2.89, 3.0]}, "next_atom_beyond_those_A": 3.58, "Voronoi_volume_A3": 14.2, "Bader_charge_e": -0.76}, "over_the_lowest_form_eV": {"r²SCAN": 0.05}}, {"form": "G", "F": {"height_A": 2.13, "neighbours_A": {"Ag": [2.28, 2.44, 2.45, 2.45, 2.55, 2.68, 2.69]}, "next_atom_beyond_those_A": 2.99, "Voronoi_volume_A3": 13.6, "Bader_charge_e": -0.75}, "over_the_lowest_form_eV": {"r²SCAN": 0.14}}, {"form": "H", "F": {"height_A": 0.6, "neighbours_A": {"Ag": [2.28, 2.31, 2.43, 2.44, 2.48, 2.54]}, "next_atom_beyond_those_A": 2.98, "Voronoi_volume_A3": 14.0, "Bader_charge_e": -0.76}, "over_the_lowest_form_eV": {"r²SCAN": 0.16}}], "lowest_form_over_the_lowest_state_of_F_here_eV": {"r²SCAN": 0.02, "PBEsol": 0.09, "RPBE": 0.09}, "main_hops": [{"hop": 1, "between_forms": ["D", "F"], "atoms_that_move_A": [["F", 1.29], ["Ag", 1.2]], "F_at_the_top": {"height_A": 0.99, "neighbours_A": {"Ag": [2.4, 2.4, 2.46, 2.5, 2.6, 2.61, 2.88, 2.89, 3.0]}, "next_atom_beyond_those_A": 3.58, "Voronoi_volume_A3": 14.2, "Bader_charge_e": -0.76}, "top": "Its higher end, as no barrier was found between the two.", "top_over_its_two_ends_eV": {"r²SCAN": [0.03, 0.01]}, "top_over_the_lowest_form_eV": {"r²SCAN": 0.06}}, {"hop": 2, "between_forms": ["D", "F"], "atoms_that_move_A": [["F", 3.8], ["Ag", 1.55]], "F_at_the_top": {"height_A": 0.02, "neighbours_A": {"Ag": [2.24, 2.35, 2.36, 2.56]}, "next_atom_beyond_those_A": 2.89, "Voronoi_volume_A3": 16.1, "Bader_charge_e": -0.76}, "top_over_its_two_ends_eV": {"r²SCAN": [0.14, 0.12]}, "top_over_the_lowest_form_eV": {"r²SCAN": 0.17}}, {"hop": 3, "between_forms": ["H", "C"], "atoms_that_move_A": [["F", 2.79], ["Ag", 1.4]], "F_at_the_top": {"height_A": 0.03, "neighbours_A": {"Ag": [2.25, 2.26, 2.4, 2.53, 2.62, 2.71]}, "next_atom_beyond_those_A": 2.97, "Voronoi_volume_A3": 14.5, "Bader_charge_e": -0.75}, "top_over_its_two_ends_eV": {"r²SCAN": [0.07, 0.2]}, "top_over_the_lowest_form_eV": {"r²SCAN": 0.23}}, {"hop": 4, "between_forms": ["E", "H"], "atoms_that_move_A": [["F", 2.51], ["Ag", 0.82]], "F_at_the_top": {"height_A": 0.05, "neighbours_A": {"Ag": [2.24, 2.26, 2.39, 2.54, 2.59, 2.75]}, "next_atom_beyond_those_A": 2.95, "Voronoi_volume_A3": 14.5, "Bader_charge_e": -0.75}, "top_over_its_two_ends_eV": {"r²SCAN": [0.2, 0.07]}, "top_over_the_lowest_form_eV": {"r²SCAN": 0.23}}, {"hop": 5, "between_forms": ["E", "G"], "atoms_that_move_A": [["F", 2.55], ["Ag", 0.92]], "F_at_the_top": {"height_A": 1.67, "neighbours_A": {"Ag": [2.21, 2.23, 2.42, 2.44]}, "next_atom_beyond_those_A": 2.84, "Voronoi_volume_A3": 15.4, "Bader_charge_e": -0.76}, "top_over_its_two_ends_eV": {"r²SCAN": [0.24, 0.14]}, "top_over_the_lowest_form_eV": {"r²SCAN": 0.28}}, {"hop": 6, "between_forms": ["G", "C"], "atoms_that_move_A": [["F", 2.36], ["Ag", 1.47], ["Ag", 0.87], ["Ag", 0.86]], "F_at_the_top": {"height_A": 1.67, "neighbours_A": {"Ag": [2.22, 2.22, 2.39, 2.56, 2.65]}, "next_atom_beyond_those_A": 2.92, "Voronoi_volume_A3": 15.4, "Bader_charge_e": -0.75}, "top_over_its_two_ends_eV": {"r²SCAN": [0.15, 0.25]}, "top_over_the_lowest_form_eV": {"r²SCAN": 0.28}}], "lowest_route_along_[001]": {"hops_in_a_repeat": 4, "repeat_A": {"[001]": 8.21, "[1-20]": 0.0}, "highest_hop": 6, "migration_barrier_eV": {"r²SCAN": 0.28, "PBEsol": 0.35, "RPBE": 0.21}}, "lowest_route_along_[1-20]": {"hops_in_a_repeat": 4, "repeat_A": {"[001]": 0.0, "[1-20]": 9.18}, "highest_hop": 2, "migration_barrier_eV": {"r²SCAN": 0.17, "PBEsol": 0.23, "RPBE": 0.07}}}], "result": {"in the perfect crystal": {"carried_in_r²SCAN_by": "F as an interstitial", "activation_energy_eV": {"r²SCAN": 0.74, "PBEsol": 0.97, "RPBE": 0.68}}, "along [001]": {"carried_in_r²SCAN_by": "F as an interstitial", "activation_energy_eV": {"r²SCAN": 0.3, "PBEsol": 0.45, "RPBE": 0.3}}, "along [1-20]": {"carried_in_r²SCAN_by": "F as an interstitial", "activation_energy_eV": {"r²SCAN": 0.19, "PBEsol": 0.32, "RPBE": 0.16}}, "segregation_energy_eV_negative_if_bound": {"r²SCAN": -0.57, "PBEsol": -0.69, "RPBE": -0.5}, "easiest_top_over_the_lowest_state_in_the_perfect_crystal_eV": {"r²SCAN": -0.38, "PBEsol": -0.37, "RPBE": -0.34}, "easiest_direction_less_the_perfect_crystal_eV": {"r²SCAN": -0.55, "PBEsol": -0.65, "RPBE": -0.52}, "agreement": "The methods agree on the sign. In r²SCAN, PBEsol and RPBE the activation energy is lower along the boundary. They span 0.13 eV, or 20% of the largest.", "with_the_segregation_energy_counted": {"about": "That difference plus the segregation energy is the change in the activation energy of the flux of F, while it's dilute and in equilibrium with the perfect crystal. A strongly bound one soon fills its sites, and then gains less.", "easiest_direction_less_the_perfect_crystal_eV": {"r²SCAN": -1.12, "PBEsol": -1.34, "RPBE": -1.02}, "agreement": "The methods agree on the sign. In r²SCAN, PBEsol and RPBE that flux has a lower activation energy along the boundary. They span 0.32 eV, or 24% of the largest."}, "log10_rates": {"about": "The common logarithm of (kT/h) exp(−E/kT), per second, with that activation energy as E. The prefactor is assumed, and entropies and correlation are left out, so it may be off by a few powers of ten.", "at_100_C": {"easiest direction": {"r²SCAN": 10.3, "PBEsol": 8.6, "RPBE": 10.7, "spread": 2.1}, "perfect crystal": {"r²SCAN": 2.9, "PBEsol": -0.2, "RPBE": 3.7, "spread": 3.9}}, "at_400_C": {"easiest direction": {"r²SCAN": 11.7, "PBEsol": 10.8, "RPBE": 11.9, "spread": 1.1}, "perfect crystal": {"r²SCAN": 7.6, "PBEsol": 5.9, "RPBE": 8.1, "spread": 2.2}}}}, "structures": {"of": "F as an interstitial, at the boundary, relaxed in r²SCAN", "cell_A": [[8.2101, 0.0, 0.0], [0.0, 9.1792, 0.0], [0.0, 0.0, 27.2499]], "boundary_at_z_A": 13.62, "symbols": "Ag Ag Ag Ag Ag Ag Ag Ag Ag Ag Ag Ag Ag Ag Ag Ag Ag Ag Ag Ag Ag Ag Ag Ag Ag Ag Ag Ag Ag Ag Ag Ag Ag Ag Ag Ag Ag Ag Ag Ag Ag Ag Ag Ag Ag Ag Ag Ag Ag Ag Ag Ag Ag Ag Ag Ag Ag Ag Ag Ag Ag Ag Ag Ag Ag Ag Ag Ag Ag Ag Ag Ag Ag Ag Ag Ag Ag Ag Ag Ag Ag Ag Ag Ag Ag Ag Ag Ag Ag Ag Ag Ag Ag Ag Ag Ag Ag Ag Ag Ag Ag Ag Ag Ag Ag Ag Ag Ag Ag Ag Ag Ag Ag Ag Ag Ag F", "lowest_form_A": [[0.47, 8.31, 0.43], [5.67, 8.31, 0.44], [3.07, 3.77, 0.56], [7.18, 5.92, 0.77], [3.08, 6.4, 1.29], [1.12, 1.72, 1.3], [5.04, 1.73, 1.3], [5.04, 6.32, 25.95], [1.12, 6.31, 25.95], [3.08, 1.81, 25.96], [7.18, 1.33, 26.48], [3.07, 8.36, 26.69], [5.67, 3.72, 26.81], [0.47, 3.72, 26.82], [3.08, 9.09, 2.2], [5.15, 4.58, 2.22], [1.0, 4.59, 2.22], [7.18, 0.13, 2.44], [0.97, 7.33, 3.07], [7.18, 2.81, 3.06], [5.18, 7.33, 3.07], [3.08, 2.73, 3.17], [7.18, 5.53, 3.98], [3.08, 5.52, 4.02], [1.07, 0.91, 4.09], [5.08, 0.91, 4.09], [5.14, 3.67, 4.94], [3.08, 8.23, 4.97], [1.01, 3.67, 4.96], [7.18, 8.24, 5.03], [1.02, 6.42, 5.85], [5.13, 6.42, 5.85], [7.18, 1.82, 5.85], [3.08, 1.83, 5.91], [3.08, 4.59, 6.76], [7.17, 4.59, 6.76], [1.03, 9.16, 6.82], [5.12, 9.15, 6.83], [5.14, 2.75, 7.68], [3.07, 7.33, 7.74], [1.01, 2.76, 7.7], [7.18, 7.32, 7.76], [1.02, 5.5, 8.58], [5.12, 5.53, 8.6], [7.16, 0.89, 8.62], [3.1, 0.89, 8.63], [3.12, 3.66, 9.51], [7.13, 3.67, 9.54], [5.14, 8.22, 9.6], [1.01, 8.23, 9.6], [5.14, 1.84, 10.42], [2.98, 6.45, 10.54], [1.02, 1.78, 10.34], [7.27, 6.43, 10.61], [1.03, 4.45, 11.17], [7.23, -0.0, 11.39], [3.03, 0.02, 11.38], [5.09, 4.77, 11.3], [3.37, 2.93, 12.38], [6.81, 3.01, 12.47], [5.09, 7.36, 12.33], [1.04, 7.9, 12.95], [5.13, 0.78, 13.04], [2.55, 5.46, 13.19], [7.89, 5.44, 13.3], [7.62, 0.87, 14.13], [2.65, 0.87, 14.13], [5.2, 5.34, 14.1], [1.05, 3.18, 14.85], [5.12, 2.74, 14.94], [7.06, 7.46, 14.92], [3.22, 7.44, 14.92], [5.14, 0.1, 15.86], [3.14, 4.65, 15.87], [7.16, 4.62, 15.92], [1.03, 9.06, 16.05], [7.24, 1.86, 16.76], [1.03, 6.37, 16.67], [3.03, 1.87, 16.75], [5.15, 6.46, 16.8], [1.04, 3.68, 17.68], [5.13, 3.66, 17.7], [7.15, 8.26, 17.73], [3.12, 8.26, 17.73], [3.08, 5.52, 18.61], [5.13, 0.94, 18.62], [7.2, 5.52, 18.63], [1.03, 0.93, 18.68], [7.19, 2.75, 19.52], [3.08, 2.75, 19.53], [1.02, 7.35, 19.5], [5.14, 7.35, 19.56], [5.13, 4.59, 20.43], [1.04, 4.59, 20.43], [7.18, 0.01, 20.47], [3.09, 0.01, 20.48], [3.07, 6.44, 21.33], [5.13, 1.84, 21.39], [7.19, 6.43, 21.39], [1.03, 1.85, 21.41], [7.18, 3.66, 22.23], [3.08, 3.65, 22.29], [1.02, 8.27, 22.28], [5.14, 8.27, 22.3], [5.09, 5.51, 23.16], [1.07, 5.5, 23.16], [3.08, 0.93, 23.23], [7.18, 0.94, 23.26], [3.08, 7.32, 24.08], [5.19, 2.74, 24.18], [7.19, 7.41, 24.19], [0.97, 2.74, 24.19], [7.18, 4.73, 24.81], [1.0, 9.18, 25.02], [5.16, 9.18, 25.03], [3.08, 4.5, 25.05], [0.97, 2.19, 12.67]], "top_of_the_easiest_route_A": [[0.47, 8.31, 0.43], [5.67, 8.31, 0.44], [3.07, 3.77, 0.56], [7.18, 5.92, 0.77], [3.08, 6.4, 1.29], [1.12, 1.72, 1.3], [5.04, 1.73, 1.3], [5.04, 6.32, 25.95], [1.12, 6.31, 25.95], [3.08, 1.81, 25.96], [7.18, 1.33, 26.48], [3.07, 8.36, 26.69], [5.67, 3.72, 26.81], [0.47, 3.72, 26.82], [3.08, 9.09, 2.19], [5.15, 4.59, 2.22], [1.0, 4.59, 2.22], [7.18, 0.15, 2.42], [0.97, 7.34, 3.05], [7.19, 2.83, 3.06], [5.19, 7.34, 3.05], [3.08, 2.74, 3.17], [7.18, 5.54, 3.98], [3.08, 5.52, 4.01], [1.07, 0.93, 4.08], [5.09, 0.93, 4.08], [5.14, 3.69, 4.94], [3.08, 8.25, 4.93], [1.02, 3.69, 4.96], [7.18, 8.26, 4.99], [1.03, 6.45, 5.81], [5.13, 6.44, 5.83], [7.19, 1.85, 5.85], [3.07, 1.85, 5.91], [3.09, 4.61, 6.76], [7.18, 4.61, 6.76], [1.03, 9.19, 6.8], [5.13, 9.2, 6.8], [5.14, 2.76, 7.68], [3.09, 7.37, 7.67], [1.02, 2.77, 7.72], [7.18, 7.37, 7.68], [1.03, 5.55, 8.51], [5.13, 5.53, 8.58], [7.2, 0.93, 8.62], [3.06, 0.93, 8.63], [3.12, 3.68, 9.52], [7.14, 3.69, 9.53], [5.13, 8.3, 9.55], [1.03, 8.26, 9.56], [5.13, 1.87, 10.4], [3.07, 6.48, 10.36], [1.02, 1.82, 10.53], [7.19, 6.48, 10.36], [1.03, 4.57, 11.1], [7.24, -0.01, 11.35], [3.03, -0.02, 11.36], [5.13, 4.64, 11.4], [3.14, 2.82, 12.32], [7.12, 2.82, 12.32], [5.13, 7.34, 12.32], [1.03, 7.82, 12.88], [5.13, 0.83, 12.96], [2.83, 5.62, 12.92], [7.44, 5.62, 12.93], [7.6, 0.7, 14.06], [2.67, 0.7, 14.07], [5.14, 5.38, 14.3], [1.03, 2.62, 15.15], [5.13, 2.7, 14.92], [7.19, 7.3, 15.05], [3.07, 7.3, 15.05], [5.13, -0.04, 15.78], [3.03, 4.52, 15.88], [7.23, 4.52, 15.89], [1.03, 9.03, 16.08], [7.14, 1.75, 16.79], [1.02, 6.32, 16.82], [3.12, 1.75, 16.79], [5.14, 6.39, 16.87], [1.03, 3.6, 17.76], [5.13, 3.61, 17.68], [7.14, 8.21, 17.77], [3.12, 8.2, 17.78], [3.08, 5.44, 18.64], [5.13, 0.86, 18.64], [7.19, 5.44, 18.66], [1.03, 0.88, 18.7], [7.17, 2.69, 19.54], [3.1, 2.7, 19.56], [1.02, 7.3, 19.56], [5.14, 7.29, 19.6], [5.12, 4.54, 20.44], [1.03, 4.54, 20.47], [7.18, -0.03, 20.5], [3.09, -0.04, 20.51], [3.07, 6.4, 21.36], [5.13, 1.8, 21.42], [7.19, 6.39, 21.42], [1.03, 1.81, 21.42], [7.18, 3.62, 22.24], [3.08, 3.62, 22.31], [1.01, 8.24, 22.31], [5.14, 8.24, 22.32], [5.08, 5.48, 23.17], [1.07, 5.48, 23.18], [3.08, 0.9, 23.25], [7.18, 0.92, 23.27], [3.08, 7.31, 24.09], [5.19, 2.72, 24.19], [7.18, 7.39, 24.21], [0.97, 2.73, 24.2], [7.18, 4.72, 24.81], [1.0, 9.17, 25.03], [5.16, 9.17, 25.04], [3.08, 4.5, 25.06], [1.03, 4.28, 13.64]]}, "notes_on_the_results": {"doubts": ["For F in place of Ag, with one Ag vacancy, at the boundary: in its lowest form the two sides have sheared by 0.4 Å, which one defect couldn't do to a wide boundary, so its energy depends on the cell's coverage.", "For F in place of Ag, with one Ag vacancy, at the boundary: its highest hop along [1-20] moves 5 atoms at once, by 8.2 Å in all, in a cell only 8.2 Å wide, so its barrier may depend on that width."]}, "run_times": ["search for forms and paths on the learned potential PET-MAD, 31 runs (107 to 117 atoms): 1 to 363 s each on 8 vCPUs (AMD EPYC, Intel Xeon).", "search for forms and paths on the learned potential PET-MAD, 2 runs (115 to 117 atoms): 3,664 to 5,408 s each on 16 vCPUs (AMD EPYC, Intel Xeon).", "force constants on the learned potential PET-MAD, from which DFT's optimiser starts, 34 runs (115 to 117 atoms): 35 to 281 s each on 8 vCPUs (AMD EPYC, Intel Xeon).", "r²SCAN relaxations of forms, paths and saddles in the DFT code, 51 runs (115 to 117 atoms): 10 to 202 s each on one H100.", "r²SCAN single point, with a search for lower electronic states, in the DFT code, 38 runs (107 to 117 atoms): 43 to 64 s each on one H100.", "PBEsol stresses of the perfect crystal, for its lattice, in the DFT code (1 atoms): 7 s on 16 vCPUs (AMD EPYC).", "PBEsol single point, with a search for lower electronic states, in the DFT code, 18 runs (107 to 117 atoms): 24 to 33 s each on one H100.", "RPBE stresses of the perfect crystal, for its lattice, in the DFT code (1 atoms): 5 s on 16 vCPUs (AMD EPYC).", "RPBE single point, with a search for lower electronic states, in the DFT code, 18 runs (107 to 117 atoms): 15 to 35 s each on one H100.", "PBEsol single point, with a search for lower electronic states, in the DFT code, 2 runs (108 to 116 atoms): 161 to 776 s each on 16 vCPUs (AMD EPYC 9755, Intel Xeon Platinum 8488C).", "RPBE single point, with a search for lower electronic states, in the DFT code, 2 runs (108 to 116 atoms): 190 to 633 s each on 16 vCPUs (AMD EPYC 9755).", "r²SCAN relaxations of forms, paths and saddles in the DFT code, 6 runs (107 to 109 atoms): 147 to 742 s each on 16 vCPUs (AMD EPYC 9755, Intel Xeon 6975P-C)."]}